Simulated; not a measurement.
{"formula": "Sc3Zr3Al2", "space_group": "Pmmm", "property": "Bader charges", "method": {"name": "r²SCAN, with Bader's analysis of the density", "program": "our DFT code", "known_error": "In our tests on over 100 crystals, our DFT code's and VASP's mean charges of an element differed by 0.01 e in the median, and by about 0.3 e at most, in perchlorates, where our DFT code's match a calculation with all the electrons."}, "notes": ["Sites are numbered by element in the order of the structure's list, and are given only where an element's atoms differ by 0.05 e or more.", "A Bader charge is not an oxidation state: in a salt it's usually smaller, and in an alloy it also counts how the atoms share the space.", "Our own script averages the atoms' charges, and gives any maximum of the density on a bond between two like atoms of a non-metal or metalloid to those atoms.", "Electrons between the atoms, as in an electride, count as an atom's unless the density has a maximum there."], "caution": "The crystal's structure or ground state is in some doubt; see the notes after the results.", "structure": {"cell": {"a": 4.373, "b": 4.412, "c": 8.78}, "sites": [["Sc", "1a", 0, 0, 0], ["Sc", "2s", 0.5, 0, 0.2496], ["Zr", "1c", 0, 0, 0.5], ["Zr", "1f", 0.5, 0.5, 0], ["Zr", "1h", 0.5, 0.5, 0.5], ["Al", "2r", 0, 0.5, 0.2509]], "relaxed_in": "r²SCAN", "starting_structure": "a calculated one from the Alexandria database"}, "values": {"mean_charges_e": {"Sc": 1.11, "Zr": 0.02, "Al": -1.68}, "charges_of_unlike_sites_e": {"Zr1": 0.15, "Zr2": -0.32, "Zr3": 0.22}, "mean_basin_volumes_Å3": {"Sc": 13.8, "Zr": 23.4, "Al": 28.9}}, "ground_state": {"method": "r²SCAN", "program": "our DFT code", "energy_above_hull_meV_per_atom": 37, "magnetic_order": "antiferromagnetic", "kind_of_order_is_decided_in_this_method": false}, "notes_on_the_results": {"notes": ["The remaining notes are on the crystal's structure and ground state.", "The magnetic order is undecided, since the lowest states are too close to rank with confidence. DFT often gives a metal weak moments that the real one lacks, so this one's may not be real."]}, "run_times": {"this_property": ["Our DFT code, r²SCAN single point with Bader charges, 2 runs (16 atoms, 256 k-points, spin-polarised): 66 s to 2.3 min each on 16 vCPUs (AMD EPYC)."]}}